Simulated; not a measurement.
{"formula": "Tl3Pb2SbS6", "space_group": "C2/m", "property": "spin–orbit splittings at the band edges", "method": {"name": "r²SCAN with spin–orbit coupling", "program": "dft", "known_error": "In our tests on 11 semiconductors with no atom heavier than tellurium, r²SCAN's split-off energies were typically 5% under the measured ones (in Carrier and Wei, arXiv:cond-mat/0403409), while its gaps are usually too narrow, and its spin splittings have had only one test against measurement (Sakano et al., arXiv:1205.3005)."}, "notes": ["The bands, and so the gap, were made self-consistent with spin–orbit coupling, with no atom moved.", "The crystal has an inversion, which with time reversal keeps every level twofold, so no band's spins are split.", "Coordinates of k are in the reciprocal axes of the conventional cell.", "The remaining notes are on the crystal's structure and ground state.", "Without spin–orbit coupling, the gap in r²SCAN+rVV10 of a compound of Pb, Bi or Po can be far wider than the real one, as it is in PbTe and Bi₂Te₃."], "values": {"r²SCAN_gap_without_the_coupling_eV": 0.23, "r²SCAN_gap_with_the_coupling_eV": 0.2, "valence_top_at": "zone-boundary point k = (0.5, 0.5, 0)", "conduction_bottom_at": "zone-boundary point k = (0, 1, 0.5)", "valence_spin_splitting_meV": 0, "valence_spin_splitting_coefficient_α_eV_Å": 0, "conduction_spin_splitting_meV": 0, "conduction_spin_splitting_coefficient_α_eV_Å": 0}, "structure": {"cell": {"a": 7.259, "b": 12.113, "c": 7.503, "beta": 107.32}, "sites": [["Tl", "2a", 0, 0, 0], ["Tl", "4g", 0, 0.322, 0], ["Pb", "4h", 0, 0.1646, 0.5], ["Sb", "2d", 0, 0.5, 0.5], ["S", "4i", 0.2894, 0, 0.7289], ["S", "8j", 0.211, 0.354, 0.7026]], "relaxed_in": "r²SCAN+rVV10", "starting_structure": "a calculated one from the Alexandria database"}, "ground_state": {"method": "r²SCAN+rVV10", "program": "dft", "energy_above_hull_meV_per_atom": 32, "magnetic_order": "none"}, "notes_on_the_results": {"notes": ["Without the coupling, neither edge is a threefold level that lies clear of the other bands, so no split-off energy is given."]}, "run_times": {"this_property": ["r²SCAN single point, 2 runs (12 atoms): 10 s (30 k-points) and 26 s (135 k-points) on 4 vCPUs (Intel Xeon).", "r²SCAN single point with band energies, 3 runs (12 atoms, 84 k-points): from 11 s (bands at 30 k-points) to 27 s (bands at 142 k-points) on 16 vCPUs (Intel Xeon), summing to 57 s.", "r²SCAN single point with band energies (12 atoms, 84 k-points, bands at 15 k-points): 21 s on 4 vCPUs (Intel Xeon).", "r²SCAN+SOC single point with band energies (12 atoms, 60 k-points, with a search for the band edges over many further k-points): 23 s on 16 vCPUs (Intel Xeon).", "Together these used 25 vCPU-minutes."]}}